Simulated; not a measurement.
{"formula": "SrCoNiAs2", "space_group": "I-4m2", "property": "electric field gradients and quadrupole couplings", "method": {"name": "r²SCAN", "program": "our DFT code", "known_error": "In our tests on 74 crystals, none a known magnet or with a U, 83 quadrupole couplings lay typically 10% from the measured ones, but small ones can be far off, and in four salts with nearly degenerate d orbitals Fe's Mössbauer splittings were mostly 1.6 to 3 times too large."}, "notes": ["The gradients are for atoms at rest. Vzz is the tensor's principal value of largest size. A coupling is the size of eQVzz/h, for the isotope's tabulated quadrupole moment Q (Stone, IAEA, INDC(NDS)-0833, 2021).", "The gradient at Ni is less sure than the known error says. In our repeats of gradients over 0.3 × 10²¹ V/m² that passed our other checks, our DFT code's and VASP's sizes differed by over a quarter at 17 of 48 sites of Ni and 12 of 44 of Ir, against 4% of all others.", "The gradients are those of the magnetic state, whose order, uneven filling of the orbitals or slight distortion can give a site a gradient or an asymmetry that the structure's symmetry forbids. Where it makes a site's atoms differ, the largest is given. An NQR line leaves out the hyperfine field of that order, which would split it.", "The remaining notes are on the crystal's structure and ground state.", "r²SCAN can give a metal moments that are too large, or that the real one lacks, and can choose the wrong order."], "caution": "Some of these results are doubtful; see the notes after them.", "structure": {"cell": {"a": 3.988, "c": 11.492}, "sites": [["Sr", "2a", 0, 0, 0], ["Co", "2c", 0, 0.5, 0.25], ["Ni", "2d", 0, 0.5, 0.75], ["As", "4e", 0, 0, 0.3569]], "relaxed_in": "r²SCAN", "starting_structure": "a calculated one from the Alexandria database"}, "values": {"sites": {"Sr": {"Vzz_1e21_V_per_m2": -1.23, "asymmetry": 0.0, "isotope": "87Sr", "quadrupole_coupling_size_MHz": 9.06, "highest_NQR_line_MHz": 1.51}, "Co": {"Vzz_1e21_V_per_m2": -3.0, "asymmetry": 0.0, "isotope": "59Co", "quadrupole_coupling_size_MHz": 30.4, "highest_NQR_line_MHz": 6.52}, "Ni": {"Vzz_1e21_V_per_m2": -1.83, "asymmetry": 0.0, "isotope": "61Ni", "quadrupole_coupling_size_MHz": 7.15, "highest_NQR_line_MHz": 3.58}, "As": {"Vzz_1e21_V_per_m2": 4.84, "asymmetry": 0.12, "Vzz_axis": "along c", "isotope": "75As", "quadrupole_coupling_size_MHz": 36.4, "highest_NQR_line_MHz": 18.2}}}, "ground_state": {"method": "r²SCAN", "program": "our DFT code", "energy_above_hull_meV_per_atom": 0, "magnetic_order": "ferromagnetic", "kind_of_order_is_decided_in_this_method": false}, "notes_on_the_results": {"notes": ["By Löwdin's projections, As's p orbital along the axis of Vzz holds 1.23 electrons, and the two across it 1.31 each on average. These counts move charge from anions to cations, so they compare only between sites with like neighbours, and to about 0.03 electron. In our tests an imbalance of under 0.2 electron followed the gradient poorly.", "At Sr, Co and Ni, a coarser mesh of k-points may change the gradient by up to a quarter, or by 0.04 × 10²¹ V/m² where it is small.", "The remaining notes are on the crystal's structure and ground state.", "The magnetic order is undecided, since the lowest states are too close to rank with confidence."]}, "run_times": {"this_property": ["Our DFT code, r²SCAN single point with electric field gradients (5 atoms, 4,608 k-points, spin-polarised): 62 s on 16 vCPUs (AMD EPYC).", "Our DFT code, r²SCAN single point with electric field gradients (5 atoms, 2,048 k-points, spin-polarised): 2.1 min on 4 vCPUs (AMD EPYC).", "Our DFT code, r²SCAN single point (5 atoms, 1,200 k-points, spin-polarised): 1.8 min on 4 vCPUs (AMD EPYC).", "Together these used 32 vCPU-minutes."]}}